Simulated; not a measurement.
{"formula": "Y2Mn4Cu3C3", "space_group": "C2/c", "property": "relaxed structure and formation energy", "method": {"name": "r²SCAN", "program": "dft", "known_error": "On magnetic metals in our tests, it missed measured formation enthalpies by 0.08 eV per atom and volumes by 2% on average. Its competing phases and elements may have used any of our builds. Put on one zero, their energies agreed within 0.13 meV per atom in nine of ten, but about one magnetic run in fifty ended in another state."}, "notes": ["A learned potential took the relaxation's first steps, and DFT finished it. No distortion of lower symmetry was looked for, except any that an order of spins or orbitals brings, so the crystal may be unstable against one.", "The hull is built from a list of measured and predicted phases of these elements, in the same method. Most of those were relaxed by a learned potential and then loosely by DFT, which in a few left the potential's cell as it was.", "In our tests the cohesive energies of 22 transition metals missed by 0.4 eV per atom on average, and a compound carries its elements' errors in proportion.", "The states at the Fermi level are averaged over about 0.1 eV.", "A label such as Mn1 counts that element's sites, in the structure's order.", "Our list of phases has no other structure of this formula, so none was compared.", "r²SCAN can give a metal moments that are too large, or that the real one lacks, and can choose the wrong order."], "values": {"formation_energy_eV_per_atom": -0.168, "energy_above_hull_meV_per_atom": 94, "cohesive_energy_eV_per_atom": 4.81, "band_gap_eV": 0.0, "states_at_fermi_level_per_eV_per_atom": 0.52, "unenhanced_sommerfeld_coefficient_mJ_per_K2_per_mol_of_atoms": 1.24, "density_g_per_cm3": 6.68, "volume_Å3_per_atom": 12.93, "magnetic_order": "antiferromagnetic", "kind_of_order_is_decided_in_this_method": true, "net_moment_μB_per_formula_unit": 0.0, "dimensions_of_bonding": 3, "is_polar": false, "nearest_neighbours_Å": {"Mn–C": 1.95, "Y–C": 2.38, "Cu–Cu": 2.63}, "neighbours": {"Y": "3 C (1 at 2.38, 1 at 2.44 and 1 at 2.45 Å), 8 Mn at 3.03 to 3.16 Å, 6 Cu at 3.05 to 3.20 Å and 2 Y at 3.28 and 3.59 Å", "Mn1 and Mn2": "3 C at 1.95 to 1.99 Å, 5 Mn at 2.65 to 3.13 Å, 3 Cu at 2.70 to 2.74 Å and 4 Y at 3.03 to 3.16 Å", "Cu1 and Cu2": "4 Cu at 2.63 to 2.65 Å, 4 Mn at 2.70 to 2.74 Å and 4 Y at 3.05 to 3.20 Å", "C1 and C2": "4 Mn at 1.95 to 1.99 Å and 2 Y at 2.38 to 2.45 Å [CMn₄Y₂ octahedron, angles 84 to 105°]"}, "lowest_mixture_of_other_formulas": [{"formula": "Mn2Cu", "space_group": "I4/mmm", "share_of_atoms": 0.433, "formation_energy_eV_per_atom": -0.118, "structure_is_from": "our own calculations"}, {"formula": "Y4C7", "space_group": "P2_1/c", "share_of_atoms": 0.287, "formation_energy_eV_per_atom": -0.451, "structure_is_from": "the Materials Project"}, {"formula": "Y11Mn12C18", "space_group": "I-43m", "share_of_atoms": 0.153, "formation_energy_eV_per_atom": -0.371, "structure_is_by_analogy": true}, {"formula": "YCu5", "space_group": "P6/mmm", "share_of_atoms": 0.127, "formation_energy_eV_per_atom": -0.194, "structure_is_from": "the Materials Project"}], "energy_above_that_mixture_meV_per_atom": 94}, "structure": {"cell": {"a": 9.166, "b": 5.261, "c": 13.253, "beta": 103.75}, "sites": [["Y", "8f", 0.0386, 0.0815, 0.8775], ["Mn", "8f", 0.1097, 0.4049, 0.0751], ["Mn", "8f", 0.2313, 0.4222, 0.4248], ["Cu", "4e", 0, 0.4236, 0.25], ["Cu", "8f", 0.2526, 0.3388, 0.7482], ["C", "4c", 0.25, 0.25, 0], ["C", "8f", 0.0906, 0.2736, 0.4992]], "relaxed_in": "r²SCAN", "before_relaxation": {"source": "a calculated one from the Open Quantum Materials Database", "space_group": "C2/c", "cell": {"a": 9.026, "b": 5.219, "c": 13.176, "beta": 103.39}, "sites": [["Y", "8f", 0.0368, 0.0787, 0.8764], ["Mn", "8f", 0.1067, 0.4004, 0.0705], ["Mn", "8f", 0.2343, 0.4236, 0.4293], ["Cu", "4e", 0, 0.4175, 0.25], ["Cu", "8f", 0.2496, 0.3362, 0.7491], ["C", "4c", 0.25, 0.25, 0], ["C", "8f", 0.0915, 0.2742, 0.5001]]}}, "notes_on_the_results": {"notes": ["Through its 3 C, Y shares edges with 1 Y and 2 Mn, and corners with 1 Y (Y–C–Y 180°) and 8 Mn. Through its 3 C, each Mn shares edges with 1 Y and 2 Mn, and corners with 4 Y and 5 Mn (Mn–C–Mn 95 to 180°). That count leaves out Cu.", "The formation energy is relative to hcp Y (ferromagnetic in r²SCAN, unlike the real metal; the moments lower that metal by about 40 meV per Y atom), antiferromagnetic δ-Mn (lower in r²SCAN than its usual form), fcc Cu and graphite."]}, "run_times": {"relaxation_and_ground_state": ["The learned potential PET-OMat, first guess at the structure, which DFT may not use (24 atoms): 10 s on 4 vCPUs (AMD EPYC).", "r²SCAN single point (24 atoms, 36 k-points, spin-polarised): 64 s on 4 vCPUs (Intel Xeon).", "r²SCAN single point, 62 runs: from 19 s (24 atoms, 120 k-points, light settings) to 3.3 min (24 atoms, 120 k-points, spin-polarised, light settings) on 16 vCPUs (Intel Xeon), summing to 71 min.", "r²SCAN relaxation, 4 runs (24 atoms): from 45 s (144 k-points, 6 steps) to 4.2 min (144 k-points, spin-polarised, 7 steps) on 16 vCPUs (Intel Xeon), summing to 9.2 min.", "r²SCAN single point with band energies (24 atoms, 300 k-points, bands at 234 k-points, spin-polarised): 11 min on 16 vCPUs (Intel Xeon).", "Together these used 24 vCPU-hours."]}}